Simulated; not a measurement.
{"material": "monolayer BiOCl on Mo(110)", "family": "contacts to monolayer semiconductors", "design": {"channel": "BiOCl", "contact": "Mo", "face": null}, "system": "monolayer BiOCl on Mo(110)", "channel": "BiOCl", "contact": "Mo", "contact_structure": "bcc", "contact_face": "(110)", "method": "One unstrained sheet on a slab of the contact, relaxed in r²SCAN+rVV10 by our DFT code, with 0.1 eV of Gaussian smearing, from a structure that the learned potential PET-MAD had chosen and relaxed. The Fermi level and the electrostatic potential are from r²SCAN+rVV10 single points in our DFT code. The work of separation is from r²SCAN+rVV10 single points on the whole and its two parts, in our DFT code. The free sheet's HSE06 band edges, from our DFT code, with spin–orbit shifts from HSE06 runs with and without the coupling in our DFT code, are placed by the electrostatic potential at the sheet's innermost atoms. The values are the cells' weighted mean. The check against measurements used spin–orbit shifts from r²SCAN+rVV10 in VASP, and wasn't repeated with the shifts that are used here.", "check_against_measurements": {"summary": "Against published spectra of 18 monolayers on clean conductors (such as those of Bruix et al.), hole barriers were 0.20 eV off (root mean square, and 0.64 at worst), and the change from one channel to another 0.13 eV off, while three monolayer transistors' electron barriers (Xing et al. and Liu et al.) were 0.16 to 0.63 eV under the calculated ones. The change from one contact to another is much less sure: in those spectra it was 0.23 eV off, no better than predicting no change (0.20), and in devices, mostly of thicker flakes that were calculated as one sheet, it was 0.34 eV off against 0.42, a gain that rests on one laboratory's series, with only 5 of 14 large calculated changes measured at half their size or more. One more measured contact gave no result, as its relaxation didn't settle. A later comparison, with one spectrum each of MoSSe, WSSe, PtTe₂, phosphorene, arsenene and PbI₂ (such as that of Sakano et al.), was worse: their hole barriers were 0.38 eV off (0.73 for phosphorene), and a change of channel 0.41 eV, against 0.73 for predicting none. Beyond those, only the dichalcogenides of Mo and W, PtSe₂, InSe and GaSe were compared. The other properties, the metallic compounds and most of the other contacts weren't.", "properties": {"electron barrier": {"bar": "missed, with an error of 0.23 eV in a change of contact in spectra, against 0.20 for predicting no change, though it met the bar in devices and, over all the spectra, for a change of channel", "least_change_taken_as_resolved": "0.45 eV"}, "hole barrier": {"bar": "missed, with an error of 0.23 eV in a change of contact in spectra, against 0.20 for predicting no change, though it met the bar in devices and, over all the spectra, for a change of channel", "least_change_taken_as_resolved": "0.45 eV"}}, "failed": {"a barrier's change between two contacts, against spectra": "an error in a change of 0.23 eV, against a bar of 0.40 and 0.20 for predicting no change, though it beat that against devices"}}, "limits": "This is an ideal, clean and static contact to an undoped sheet, unlike a metal that is evaporated straight onto one. The free sheet's edges are moved rigidly, which leaves out the contact's screening of the gap and the mixing of their states. Barriers read from transistors can be far lower. Only pure Fe, Co and Ni have spin, and no charge density wave is looked for, though a contact's free top layer can relax into one. The sheet can shift one thin slab's work function by up to about 0.3 eV.", "caution": "Some of these results are doubtful; see the notes after them.", "definitions": "The electron barrier is the sheet's conduction edge less the Fermi level, and the hole barrier the Fermi level less its valence edge. The spacing is between the two facing planes of atoms. The work of separation parts the two without letting either relax.", "free_sheet": {"structure": "matlockite type", "lattice_A": [3.851, 3.851], "ionisation_energy_eV": 8.152, "electron_affinity_eV": 4.731}, "values": {"electron_barrier_eV": -0.259, "hole_barrier_eV": 3.68, "work_function_of_slab_underside_eV": 4.652, "vacuum_level_change_on_adding_sheet_eV": -0.186, "rigid_work_of_separation_J_per_m2": 1.926, "spacing_between_outer_planes_A": 2.336}, "cells": [{"contact_thickness": "4 planes", "contact_strains": [0.0105, 0.0003], "area_A2": 148.34, "weight": 0.5, "values": {"electron_barrier_eV": -0.274, "hole_barrier_eV": 3.695, "work_function_of_slab_underside_eV": 4.645, "vacuum_level_change_on_adding_sheet_eV": -0.194, "rigid_work_of_separation_J_per_m2": 1.943, "spacing_between_outer_planes_A": 2.321}, "largest_force_eV_per_A": 0.026, "structure_from_learned_potential": {"cell_A": [[7.703, 0.0, 0.0], [0.0, 19.257, 0.0], [0.0, 0.0, 28.315]], "symbols": ["Bi", "Cl", "Bi", "O", "O", "Cl", "Bi", "Cl", "Bi", "O", "O", "Cl", "Bi", "Cl", "Bi", "O", "O", "Cl", "Bi", "Cl", "Bi", "O", "O", "Cl", "Bi", "Cl", "Bi", "O", "O", "Cl", "Bi", "Cl", "Bi", "O", "O", "Cl", "Bi", "Cl", "Bi", "O", "O", "Cl", "Bi", "Cl", "Bi", "O", "O", "Cl", "Bi", "Cl", "Bi", "O", "O", "Cl", "Bi", "Cl", "Bi", "O", "O", "Cl", "Mo", "Mo", "Mo", "Mo", "Mo", "Mo", "Mo", "Mo", "Mo", "Mo", "Mo", "Mo", "Mo", "Mo", "Mo", "Mo", "Mo", "Mo", "Mo", "Mo", "Mo", "Mo", "Mo", "Mo", "Mo", "Mo", "Mo", "Mo", "Mo", "Mo", "Mo", "Mo", "Mo", "Mo", "Mo", "Mo", "Mo", "Mo", "Mo", "Mo", "Mo", "Mo", "Mo", "Mo", "Mo", "Mo", "Mo", "Mo", "Mo", "Mo", "Mo", "Mo", "Mo", "Mo", "Mo", "Mo", "Mo", "Mo", "Mo", "Mo", "Mo", "Mo", "Mo", "Mo", "Mo", "Mo", "Mo", "Mo", "Mo", "Mo", "Mo", "Mo", "Mo", "Mo", "Mo", "Mo", "Mo", "Mo", "Mo", "Mo", "Mo", "Mo", "Mo", "Mo"], "positions_A": [[2.64, 8.223, 19.671], [4.563, 10.113, 21.065], [4.564, 10.109, 17.071], [2.653, 10.097, 18.348], [4.57, 8.166, 18.362], [2.626, 7.972, 15.775], [2.641, 12.004, 19.656], [4.57, 13.894, 21.163], [4.57, 14.031, 17.233], [2.663, 14.02, 18.501], [4.598, 12.052, 18.353], [2.625, 12.128, 15.996], [2.646, 15.862, 19.883], [4.561, 17.787, 21.301], [4.544, 17.839, 17.4], [2.624, 17.832, 18.639], [4.566, 15.91, 18.582], [2.626, 16.035, 15.779], [2.632, 19.74, 19.966], [4.552, 21.687, 21.315], [4.546, 21.644, 17.421], [2.632, 21.651, 18.652], [4.561, 19.744, 18.67], [2.626, 19.828, 16.053], [2.629, 23.633, 19.889], [4.562, 25.594, 21.171], [4.562, 25.43, 17.262], [2.643, 25.477, 18.508], [4.567, 23.558, 18.616], [2.647, 23.399, 16.0], [6.492, 8.222, 19.655], [8.433, 10.121, 21.066], [8.428, 10.106, 17.028], [6.491, 10.118, 18.312], [8.408, 8.174, 18.376], [6.406, 7.951, 15.727], [6.507, 12.014, 19.646], [8.432, 13.893, 21.155], [8.45, 14.06, 17.252], [6.497, 14.012, 18.476], [8.408, 12.06, 18.372], [6.728, 12.397, 15.493], [6.488, 15.86, 19.86], [8.414, 17.791, 21.31], [8.411, 17.86, 17.41], [6.48, 17.843, 18.621], [8.418, 15.937, 18.594], [6.477, 16.036, 15.766], [6.479, 19.747, 19.953], [8.421, 21.689, 21.315], [8.425, 21.638, 17.408], [6.488, 21.648, 18.642], [8.403, 19.742, 18.678], [6.212, 19.594, 15.573], [6.491, 23.62, 19.881], [8.413, 25.597, 21.17], [8.418, 25.458, 17.254], [6.486, 25.467, 18.505], [8.407, 23.561, 18.595], [6.672, 23.574, 15.6], [5.148, 1.813, 13.456], [2.539, 0.889, 13.56], [0.026, 0.03, 13.504], [5.138, 4.556, 13.503], [2.593, 3.682, 13.538], [0.02, 2.767, 13.455], [5.159, 7.28, 13.485], [2.511, 6.447, 13.531], [0.054, 5.504, 13.477], [5.071, 10.095, 13.437], [2.573, 9.184, 13.548], [-0.053, 8.332, 13.512], [5.12, 12.82, 13.507], [2.568, 11.92, 13.545], [-0.027, 10.988, 13.515], [5.192, 15.534, 13.494], [2.513, 14.681, 13.526], [0.058, 13.743, 13.47], [5.096, 18.341, 13.47], [2.62, 17.405, 13.529], [-0.036, 16.543, 13.478], [6.419, 0.917, 11.378], [3.852, 0.0, 11.378], [1.284, 18.34, 11.378], [6.419, 3.668, 11.378], [3.852, 2.751, 11.378], [1.284, 1.834, 11.378], [6.419, 6.419, 11.378], [3.852, 5.502, 11.378], [1.284, 4.585, 11.378], [6.419, 9.17, 11.378], [3.852, 8.253, 11.378], [1.284, 7.336, 11.378], [6.419, 11.921, 11.378], [3.852, 11.004, 11.378], [1.284, 10.087, 11.378], [6.419, 14.672, 11.378], [3.852, 13.755, 11.378], [1.284, 12.838, 11.378], [6.419, 17.423, 11.378], [3.852, 16.506, 11.378], [1.284, 15.589, 11.378], [0.0, 0.0, 9.112], [5.135, 18.34, 9.112], [2.568, 17.423, 9.112], [0.0, 2.751, 9.112], [5.135, 1.834, 9.112], [2.568, 0.917, 9.112], [0.0, 5.502, 9.112], [5.135, 4.585, 9.112], [2.568, 3.668, 9.112], [0.0, 8.253, 9.112], [5.135, 7.336, 9.112], [2.568, 6.419, 9.112], [0.0, 11.004, 9.112], [5.135, 10.087, 9.112], [2.568, 9.17, 9.112], [0.0, 13.755, 9.112], [5.135, 12.838, 9.112], [2.568, 11.921, 9.112], [0.0, 16.506, 9.112], [5.135, 15.589, 9.112], [2.568, 14.672, 9.112], [1.284, 18.34, 7.0], [6.419, 17.423, 7.0], [3.852, 16.506, 7.0], [1.284, 1.834, 7.0], [6.419, 0.917, 7.0], [3.852, 0.0, 7.0], [1.284, 4.585, 7.0], [6.419, 3.668, 7.0], [3.852, 2.751, 7.0], [1.284, 7.336, 7.0], [6.419, 6.419, 7.0], [3.852, 5.502, 7.0], [1.284, 10.087, 7.0], [6.419, 9.17, 7.0], [3.852, 8.253, 7.0], [1.284, 12.838, 7.0], [6.419, 11.921, 7.0], [3.852, 11.004, 7.0], [1.284, 15.589, 7.0], [6.419, 14.672, 7.0], [3.852, 13.755, 7.0]]}, "structure_after_dft": {"cell_A": [[7.703, 0.0, 0.0], [0.0, 19.257, 0.0], [0.0, 0.0, 28.315]], "symbols": ["Bi", "Cl", "Bi", "O", "O", "Cl", "Bi", "Cl", "Bi", "O", "O", "Cl", "Bi", "Cl", "Bi", "O", "O", "Cl", "Bi", "Cl", "Bi", "O", "O", "Cl", "Bi", "Cl", "Bi", "O", "O", "Cl", "Bi", "Cl", "Bi", "O", "O", "Cl", "Bi", "Cl", "Bi", "O", "O", "Cl", "Bi", "Cl", "Bi", "O", "O", "Cl", "Bi", "Cl", "Bi", "O", "O", "Cl", "Bi", "Cl", "Bi", "O", "O", "Cl", "Mo", "Mo", "Mo", "Mo", "Mo", "Mo", "Mo", "Mo", "Mo", "Mo", "Mo", "Mo", "Mo", "Mo", "Mo", "Mo", "Mo", "Mo", "Mo", "Mo", "Mo", "Mo", "Mo", "Mo", "Mo", "Mo", "Mo", "Mo", "Mo", "Mo", "Mo", "Mo", "Mo", "Mo", "Mo", "Mo", "Mo", "Mo", "Mo", "Mo", "Mo", "Mo", "Mo", "Mo", "Mo", "Mo", "Mo", "Mo", "Mo", "Mo", "Mo", "Mo", "Mo", "Mo", "Mo", "Mo", "Mo", "Mo", "Mo", "Mo", "Mo", "Mo", "Mo", "Mo", "Mo", "Mo", "Mo", "Mo", "Mo", "Mo", "Mo", "Mo", "Mo", "Mo", "Mo", "Mo", "Mo", "Mo", "Mo", "Mo", "Mo", "Mo", "Mo", "Mo"], "positions_A": [[2.548, 8.429, 19.787], [4.429, 10.288, 21.211], [4.004, 10.758, 15.66], [2.335, 10.299, 18.673], [4.432, 8.237, 18.618], [2.43, 7.784, 15.66], [2.505, 12.142, 19.839], [4.405, 14.269, 21.38], [4.409, 14.101, 17.464], [2.475, 14.256, 18.621], [4.411, 12.368, 18.73], [2.237, 13.351, 15.46], [2.504, 16.048, 20.027], [4.407, 18.041, 21.393], [4.409, 18.006, 17.506], [2.488, 18.047, 18.717], [4.423, 16.099, 18.704], [2.47, 16.488, 15.892], [2.506, 19.937, 20.044], [4.423, 21.846, 21.37], [4.416, 21.83, 17.478], [2.514, 21.82, 18.677], [4.421, 19.943, 18.739], [2.515, 19.968, 16.029], [2.513, 23.829, 19.976], [4.435, 25.606, 21.314], [4.444, 25.699, 17.417], [2.5, 25.616, 18.59], [4.448, 23.737, 18.665], [2.535, 23.533, 15.959], [6.327, 8.457, 19.756], [8.276, 10.286, 21.336], [8.323, 10.306, 17.338], [6.53, 10.319, 18.6], [8.298, 8.296, 18.452], [6.468, 7.98, 15.69], [6.322, 12.131, 19.823], [8.278, 14.229, 21.282], [8.223, 14.309, 17.473], [6.345, 14.217, 18.686], [8.301, 12.314, 18.459], [6.849, 12.633, 15.44], [6.314, 16.068, 20.041], [8.277, 18.051, 21.401], [8.273, 18.049, 17.527], [6.332, 18.05, 18.732], [8.252, 16.195, 18.76], [6.297, 16.154, 15.732], [6.339, 19.947, 20.035], [8.291, 21.846, 21.37], [8.303, 21.824, 17.488], [6.354, 21.809, 18.681], [8.276, 19.94, 18.751], [6.113, 19.699, 15.533], [6.361, 23.804, 19.979], [8.294, 25.633, 21.246], [8.268, 25.612, 17.369], [6.383, 25.623, 18.615], [8.28, 23.688, 18.684], [6.535, 23.725, 15.634], [5.158, 1.812, 13.348], [2.547, 0.913, 13.448], [-0.022, 0.043, 13.354], [5.158, 4.535, 13.374], [2.553, 3.686, 13.432], [0.01, 2.784, 13.326], [5.147, 7.302, 13.349], [2.534, 6.457, 13.404], [0.007, 5.511, 13.35], [5.139, 10.037, 13.299], [2.579, 9.195, 13.488], [-0.049, 8.318, 13.376], [5.174, 12.782, 13.423], [2.523, 11.922, 13.421], [-0.059, 10.997, 13.387], [5.14, 15.555, 13.386], [2.627, 14.691, 13.401], [0.015, 13.779, 13.304], [5.101, 18.341, 13.362], [2.597, 17.411, 13.424], [-0.03, 16.536, 13.361], [6.419, 0.917, 11.242], [3.852, 0.0, 11.242], [1.284, 18.34, 11.242], [6.419, 3.668, 11.242], [3.852, 2.751, 11.242], [1.284, 1.834, 11.242], [6.419, 6.419, 11.242], [3.852, 5.502, 11.242], [1.284, 4.585, 11.242], [6.419, 9.17, 11.242], [3.852, 8.253, 11.242], [1.284, 7.336, 11.242], [6.419, 11.921, 11.242], [3.852, 11.004, 11.242], [1.284, 10.087, 11.242], [6.419, 14.672, 11.242], [3.852, 13.755, 11.242], [1.284, 12.838, 11.242], [6.419, 17.423, 11.242], [3.852, 16.506, 11.242], [1.284, 15.589, 11.242], [0.0, 0.0, 9.012], [5.135, 18.34, 9.012], [2.568, 17.423, 9.012], [0.0, 2.751, 9.012], [5.135, 1.834, 9.012], [2.568, 0.917, 9.012], [0.0, 5.502, 9.012], [5.135, 4.585, 9.012], [2.568, 3.668, 9.012], [0.0, 8.253, 9.012], [5.135, 7.336, 9.012], [2.568, 6.419, 9.012], [0.0, 11.004, 9.012], [5.135, 10.087, 9.012], [2.568, 9.17, 9.012], [0.0, 13.755, 9.012], [5.135, 12.838, 9.012], [2.568, 11.921, 9.012], [0.0, 16.506, 9.012], [5.135, 15.589, 9.012], [2.568, 14.672, 9.012], [1.284, 18.34, 6.898], [6.419, 17.423, 6.898], [3.852, 16.506, 6.898], [1.284, 1.834, 6.898], [6.419, 0.917, 6.898], [3.852, 0.0, 6.898], [1.284, 4.585, 6.898], [6.419, 3.668, 6.898], [3.852, 2.751, 6.898], [1.284, 7.336, 6.898], [6.419, 6.419, 6.898], [3.852, 5.502, 6.898], [1.284, 10.087, 6.898], [6.419, 9.17, 6.898], [3.852, 8.253, 6.898], [1.284, 12.838, 6.898], [6.419, 11.921, 6.898], [3.852, 11.004, 6.898], [1.284, 15.589, 6.898], [6.419, 14.672, 6.898], [3.852, 13.755, 6.898]]}}, {"contact_thickness": "5 planes", "contact_strains": [0.0105, 0.0003], "area_A2": 148.34, "weight": 0.5, "values": {"electron_barrier_eV": -0.244, "hole_barrier_eV": 3.665, "work_function_of_slab_underside_eV": 4.66, "vacuum_level_change_on_adding_sheet_eV": -0.177, "rigid_work_of_separation_J_per_m2": 1.909, "spacing_between_outer_planes_A": 2.351}, "largest_force_eV_per_A": 0.034, "structure_from_learned_potential": {"cell_A": [[7.703, 0.0, 0.0], [0.0, 19.257, 0.0], [0.0, 0.0, 30.536]], "symbols": ["Bi", "Cl", "Bi", "O", "O", "Cl", "Bi", "Cl", "Bi", "O", "O", "Cl", "Bi", "Cl", "Bi", "O", "O", "Cl", "Bi", "Cl", "Bi", "O", "O", "Cl", "Bi", "Cl", "Bi", "O", "O", "Cl", "Bi", "Cl", "Bi", "O", "O", "Cl", "Bi", "Cl", "Bi", "O", "O", "Cl", "Bi", "Cl", "Bi", "O", "O", "Cl", "Bi", "Cl", "Bi", "O", "O", "Cl", "Bi", "Cl", "Bi", "O", "O", "Cl", "Mo", "Mo", "Mo", "Mo", "Mo", "Mo", "Mo", "Mo", "Mo", "Mo", "Mo", "Mo", "Mo", "Mo", "Mo", "Mo", "Mo", "Mo", "Mo", "Mo", "Mo", "Mo", "Mo", "Mo", "Mo", "Mo", "Mo", "Mo", "Mo", "Mo", "Mo", "Mo", "Mo", "Mo", "Mo", "Mo", "Mo", "Mo", "Mo", "Mo", "Mo", "Mo", "Mo", "Mo", "Mo", "Mo", "Mo", "Mo", "Mo", "Mo", "Mo", "Mo", "Mo", "Mo", "Mo", "Mo", "Mo", "Mo", "Mo", "Mo", "Mo", "Mo", "Mo", "Mo", "Mo", "Mo", "Mo", "Mo", "Mo", "Mo", "Mo", "Mo", "Mo", "Mo", "Mo", "Mo", "Mo", "Mo", "Mo", "Mo", "Mo", "Mo", "Mo", "Mo", "Mo", "Mo", "Mo", "Mo", "Mo", "Mo", "Mo", "Mo", "Mo", "Mo", "Mo", "Mo", "Mo", "Mo", "Mo", "Mo", "Mo", "Mo", "Mo", "Mo", "Mo"], "positions_A": [[5.217, 14.015, 22.116], [7.135, 15.94, 23.524], [7.118, 15.984, 19.623], [5.198, 15.978, 20.861], [7.139, 14.058, 20.815], [5.2, 14.18, 18.014], [5.206, 17.889, 22.184], [7.13, 19.83, 23.536], [7.123, 19.793, 19.64], [5.208, 19.8, 20.872], [7.136, 17.893, 20.887], [5.2, 17.976, 18.28], [5.208, 21.778, 22.112], [7.15, 23.742, 23.4], [7.143, 23.581, 19.49], [5.224, 23.626, 20.736], [7.146, 21.707, 20.839], [5.224, 21.553, 18.232], [5.221, 25.627, 21.905], [7.142, 27.512, 23.301], [7.144, 27.517, 19.312], [5.232, 27.504, 20.586], [7.151, 25.573, 20.594], [5.211, 25.384, 18.005], [5.217, 29.408, 21.899], [7.145, 31.306, 23.403], [7.143, 31.434, 19.476], [5.238, 31.424, 20.743], [7.173, 29.457, 20.598], [5.2, 29.535, 18.235], [9.06, 14.013, 22.092], [10.988, 15.945, 23.536], [10.984, 16.005, 19.631], [9.054, 15.989, 20.845], [10.991, 14.085, 20.825], [9.053, 14.179, 18.0], [9.054, 17.897, 22.171], [10.999, 19.834, 23.535], [11.002, 19.788, 19.626], [9.065, 19.797, 20.861], [10.978, 17.89, 20.895], [8.784, 17.743, 17.803], [9.071, 21.767, 22.104], [10.994, 23.741, 23.398], [11.0, 23.61, 19.48], [9.067, 23.616, 20.731], [10.987, 21.71, 20.818], [9.25, 21.726, 17.821], [9.074, 25.624, 21.888], [11.01, 27.518, 23.305], [11.006, 27.514, 19.264], [9.069, 27.527, 20.55], [10.99, 25.582, 20.607], [8.988, 25.366, 17.963], [9.083, 29.419, 21.889], [11.006, 31.305, 23.394], [11.025, 31.463, 19.493], [9.071, 31.415, 20.715], [10.984, 29.465, 20.616], [9.3, 29.81, 17.722], [5.162, 1.842, 15.774], [2.59, 0.932, 15.694], [0.012, -0.023, 15.691], [5.079, 4.612, 15.768], [2.627, 3.668, 15.712], [0.001, 2.725, 15.738], [5.14, 7.348, 15.783], [2.519, 6.496, 15.749], [0.027, 5.444, 15.722], [5.138, 10.084, 15.784], [2.545, 9.15, 15.751], [-0.063, 8.258, 15.671], [5.082, 12.842, 15.761], [2.63, 11.906, 15.706], [-0.014, 10.984, 15.742], [5.191, 15.567, 15.766], [2.535, 14.706, 15.715], [0.061, 13.698, 15.73], [5.108, 18.312, 15.796], [2.598, 17.45, 15.74], [-0.038, 16.504, 15.706], [6.419, 0.917, 13.609], [3.852, 0.0, 13.609], [1.284, 18.34, 13.609], [6.419, 3.668, 13.609], [3.852, 2.751, 13.609], [1.284, 1.834, 13.609], [6.419, 6.419, 13.609], [3.852, 5.502, 13.609], [1.284, 4.585, 13.609], [6.419, 9.17, 13.609], [3.852, 8.253, 13.609], [1.284, 7.336, 13.609], [6.419, 11.921, 13.609], [3.852, 11.004, 13.609], [1.284, 10.087, 13.609], [6.419, 14.672, 13.609], [3.852, 13.755, 13.609], [1.284, 12.838, 13.609], [6.419, 17.423, 13.609], [3.852, 16.506, 13.609], [1.284, 15.589, 13.609], [0.0, 0.0, 11.357], [5.135, 18.34, 11.357], [2.568, 17.423, 11.357], [0.0, 2.751, 11.357], [5.135, 1.834, 11.357], [2.568, 0.917, 11.357], [0.0, 5.502, 11.357], [5.135, 4.585, 11.357], [2.568, 3.668, 11.357], [0.0, 8.253, 11.357], [5.135, 7.336, 11.357], [2.568, 6.419, 11.357], [0.0, 11.004, 11.357], [5.135, 10.087, 11.357], [2.568, 9.17, 11.357], [0.0, 13.755, 11.357], [5.135, 12.838, 11.357], [2.568, 11.921, 11.357], [0.0, 16.506, 11.357], [5.135, 15.589, 11.357], [2.568, 14.672, 11.357], [1.284, 18.34, 9.117], [6.419, 17.423, 9.117], [3.852, 16.506, 9.117], [1.284, 1.834, 9.117], [6.419, 0.917, 9.117], [3.852, 0.0, 9.117], [1.284, 4.585, 9.117], [6.419, 3.668, 9.117], [3.852, 2.751, 9.117], [1.284, 7.336, 9.117], [6.419, 6.419, 9.117], [3.852, 5.502, 9.117], [1.284, 10.087, 9.117], [6.419, 9.17, 9.117], [3.852, 8.253, 9.117], [1.284, 12.838, 9.117], [6.419, 11.921, 9.117], [3.852, 11.004, 9.117], [1.284, 15.589, 9.117], [6.419, 14.672, 9.117], [3.852, 13.755, 9.117], [2.568, 17.423, 7.0], [0.0, 16.506, 7.0], [5.135, 15.589, 7.0], [2.568, 0.917, 7.0], [0.0, 0.0, 7.0], [5.135, 18.34, 7.0], [2.568, 3.668, 7.0], [0.0, 2.751, 7.0], [5.135, 1.834, 7.0], [2.568, 6.419, 7.0], [0.0, 5.502, 7.0], [5.135, 4.585, 7.0], [2.568, 9.17, 7.0], [0.0, 8.253, 7.0], [5.135, 7.336, 7.0], [2.568, 11.921, 7.0], [0.0, 11.004, 7.0], [5.135, 10.087, 7.0], [2.568, 14.672, 7.0], [0.0, 13.755, 7.0], [5.135, 12.838, 7.0]]}, "structure_after_dft": {"cell_A": [[7.703, 0.0, 0.0], [0.0, 19.257, 0.0], [0.0, 0.0, 30.536]], "symbols": ["Bi", "Cl", "Bi", "O", "O", "Cl", "Bi", "Cl", "Bi", "O", "O", "Cl", "Bi", "Cl", "Bi", "O", "O", "Cl", "Bi", "Cl", "Bi", "O", "O", "Cl", "Bi", "Cl", "Bi", "O", "O", "Cl", "Bi", "Cl", "Bi", "O", "O", "Cl", "Bi", "Cl", "Bi", "O", "O", "Cl", "Bi", "Cl", "Bi", "O", "O", "Cl", "Bi", "Cl", "Bi", "O", "O", "Cl", "Bi", "Cl", "Bi", "O", "O", "Cl", "Mo", "Mo", "Mo", "Mo", "Mo", "Mo", "Mo", "Mo", "Mo", "Mo", "Mo", "Mo", "Mo", "Mo", "Mo", "Mo", "Mo", "Mo", "Mo", "Mo", "Mo", "Mo", "Mo", "Mo", "Mo", "Mo", "Mo", "Mo", "Mo", "Mo", "Mo", "Mo", "Mo", "Mo", "Mo", "Mo", "Mo", "Mo", "Mo", "Mo", "Mo", "Mo", "Mo", "Mo", "Mo", "Mo", "Mo", "Mo", "Mo", "Mo", "Mo", "Mo", "Mo", "Mo", "Mo", "Mo", "Mo", "Mo", "Mo", "Mo", "Mo", "Mo", "Mo", "Mo", "Mo", "Mo", "Mo", "Mo", "Mo", "Mo", "Mo", "Mo", "Mo", "Mo", "Mo", "Mo", "Mo", "Mo", "Mo", "Mo", "Mo", "Mo", "Mo", "Mo", "Mo", "Mo", "Mo", "Mo", "Mo", "Mo", "Mo", "Mo", "Mo", "Mo", "Mo", "Mo", "Mo", "Mo", "Mo", "Mo", "Mo", "Mo", "Mo", "Mo", "Mo"], "positions_A": [[5.066, 14.228, 22.304], [6.966, 16.22, 23.678], [6.971, 16.194, 19.792], [5.049, 16.232, 21.0], [6.984, 14.289, 20.984], [5.035, 14.675, 18.167], [5.064, 18.119, 22.332], [6.98, 20.028, 23.657], [6.975, 20.014, 19.77], [5.067, 20.001, 20.964], [6.978, 18.124, 21.031], [5.064, 18.147, 18.299], [5.067, 22.012, 22.262], [6.991, 23.793, 23.594], [7.0, 23.878, 19.7], [5.052, 23.795, 20.872], [7.0, 21.917, 20.955], [5.097, 21.704, 18.228], [5.101, 25.872, 22.06], [6.987, 27.731, 23.481], [6.561, 28.175, 17.92], [4.892, 27.739, 20.942], [6.988, 25.675, 20.895], [4.985, 25.206, 17.937], [5.067, 29.583, 22.105], [6.968, 31.703, 23.652], [6.972, 31.547, 19.736], [5.04, 31.697, 20.896], [6.973, 29.808, 20.993], [4.805, 30.776, 17.74], [8.877, 14.248, 22.32], [10.838, 16.23, 23.685], [10.832, 16.233, 19.814], [8.891, 16.233, 21.017], [10.814, 14.379, 21.042], [8.86, 14.347, 18.015], [8.896, 18.127, 22.326], [10.846, 20.028, 23.658], [10.853, 20.004, 19.78], [8.91, 19.991, 20.975], [10.833, 18.123, 21.04], [8.727, 17.92, 17.87], [8.916, 21.989, 22.268], [10.849, 23.82, 23.528], [10.82, 23.79, 19.65], [8.939, 23.804, 20.899], [10.836, 21.868, 20.971], [9.008, 21.896, 17.985], [8.883, 25.901, 22.031], [10.833, 27.73, 23.605], [10.881, 27.746, 19.606], [9.089, 27.758, 20.868], [10.854, 25.733, 20.724], [9.034, 25.414, 17.97], [8.884, 29.573, 22.09], [10.839, 31.664, 23.556], [10.786, 31.752, 19.742], [8.906, 31.662, 20.958], [10.862, 29.756, 20.727], [9.395, 30.086, 17.745], [5.133, 1.858, 15.695], [2.578, 0.94, 15.583], [0.028, -0.028, 15.613], [5.104, 4.615, 15.663], [2.566, 3.663, 15.612], [0.026, 2.71, 15.643], [5.147, 7.347, 15.75], [2.522, 6.474, 15.64], [0.016, 5.474, 15.617], [5.09, 10.095, 15.684], [2.515, 9.162, 15.648], [0.011, 8.212, 15.562], [5.183, 12.861, 15.666], [2.581, 11.935, 15.578], [0.036, 10.957, 15.686], [5.154, 15.576, 15.681], [2.534, 14.698, 15.627], [0.011, 13.723, 15.646], [5.118, 18.335, 15.707], [2.549, 17.465, 15.62], [-0.021, 16.514, 15.622], [6.419, 0.917, 13.517], [3.852, 0.0, 13.517], [1.284, 18.34, 13.517], [6.419, 3.668, 13.517], [3.852, 2.751, 13.517], [1.284, 1.834, 13.517], [6.419, 6.419, 13.517], [3.852, 5.502, 13.517], [1.284, 4.585, 13.517], [6.419, 9.17, 13.517], [3.852, 8.253, 13.517], [1.284, 7.336, 13.517], [6.419, 11.921, 13.517], [3.852, 11.004, 13.517], [1.284, 10.087, 13.517], [6.419, 14.672, 13.517], [3.852, 13.755, 13.517], [1.284, 12.838, 13.517], [6.419, 17.423, 13.517], [3.852, 16.506, 13.517], [1.284, 15.589, 13.517], [0.0, 0.0, 11.295], [5.135, 18.34, 11.295], [2.568, 17.423, 11.295], [0.0, 2.751, 11.295], [5.135, 1.834, 11.295], [2.568, 0.917, 11.295], [0.0, 5.502, 11.295], [5.135, 4.585, 11.295], [2.568, 3.668, 11.295], [0.0, 8.253, 11.295], [5.135, 7.336, 11.295], [2.568, 6.419, 11.295], [0.0, 11.004, 11.295], [5.135, 10.087, 11.295], [2.568, 9.17, 11.295], [0.0, 13.755, 11.295], [5.135, 12.838, 11.295], [2.568, 11.921, 11.295], [0.0, 16.506, 11.295], [5.135, 15.589, 11.295], [2.568, 14.672, 11.295], [1.284, 18.34, 9.067], [6.419, 17.423, 9.067], [3.852, 16.506, 9.067], [1.284, 1.834, 9.067], [6.419, 0.917, 9.067], [3.852, 0.0, 9.067], [1.284, 4.585, 9.067], [6.419, 3.668, 9.067], [3.852, 2.751, 9.067], [1.284, 7.336, 9.067], [6.419, 6.419, 9.067], [3.852, 5.502, 9.067], [1.284, 10.087, 9.067], [6.419, 9.17, 9.067], [3.852, 8.253, 9.067], [1.284, 12.838, 9.067], [6.419, 11.921, 9.067], [3.852, 11.004, 9.067], [1.284, 15.589, 9.067], [6.419, 14.672, 9.067], [3.852, 13.755, 9.067], [2.568, 17.423, 6.964], [0.0, 16.506, 6.964], [5.135, 15.589, 6.964], [2.568, 0.917, 6.964], [0.0, 0.0, 6.964], [5.135, 18.34, 6.964], [2.568, 3.668, 6.964], [0.0, 2.751, 6.964], [5.135, 1.834, 6.964], [2.568, 6.419, 6.964], [0.0, 5.502, 6.964], [5.135, 4.585, 6.964], [2.568, 9.17, 6.964], [0.0, 8.253, 6.964], [5.135, 7.336, 6.964], [2.568, 11.921, 6.964], [0.0, 11.004, 6.964], [5.135, 10.087, 6.964], [2.568, 14.672, 6.964], [0.0, 13.755, 6.964], [5.135, 12.838, 6.964]]}}], "notes_on_the_results": {"notes": ["in the first cell, the atoms of the sheet's lowest plane lie from 2.06 to 2.65 Å over the contact's top plane, and the barriers are means over places that differ by up to 0.54 eV", "in the second cell, the atoms of the sheet's lowest plane lie from 2.10 to 2.65 Å over the contact's top plane, and the barriers are means over places that differ by up to 0.52 eV", "in the slab's own method the sheet's conduction edge lies at −0.05 eV from the Fermi level, so with 0.1 eV of smearing electrons enter that band and hold the Fermi level there; the electron barrier uses HSE06's edge with its spin–orbit shift, which lies at −0.21 eV from that one", "a negative electron barrier means that there is none, and its size is overstated, by up to 0.21 eV, since in the slab's own method, which has no spin–orbit coupling, that band begins to fill so much later", "a bond in the sheet has changed by over 10%, so the barriers only say where the free sheet's edges would lie"]}, "run_times": ["starting structure from the learned potential PET-MAD, 2 runs (144 to 165 atoms): 138 to 174 s each on 16 vCPUs (AMD EPYC).", "r²SCAN+rVV10 relaxation in our DFT code, 4 runs (144 to 165 atoms): 2,630 to 5,377 s each on 60 vCPUs (AMD EPYC).", "r²SCAN+rVV10 single point in our DFT code, 2 runs (144 to 165 atoms): 267 to 536 s each on 60 vCPUs (AMD EPYC, Intel Xeon).", "r²SCAN+rVV10 single points on the whole and its two parts in our DFT code, 2 runs (144 to 165 atoms): 527 to 545 s each on 60 vCPUs (AMD EPYC).", "HSE06 run on the free sheet of BiOCl for its spin–orbit shifts, without the coupling, started from r²SCAN, in our DFT code (6 atoms): 737 s on 16 vCPUs (Intel Xeon).", "HSE06 run on the free sheet of BiOCl for its spin–orbit shifts, with the coupling, started from r²SCAN, in our DFT code (6 atoms): 1,462 s on 16 vCPUs (Intel Xeon)."]}